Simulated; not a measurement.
{"formula": "Ag3Zn2", "space_group": "Fdd2", "property": "electric field gradients and quadrupole couplings", "method": {"name": "r²SCAN", "program": "dft", "known_error": "In our tests on 74 crystals, 83 quadrupole couplings of various elements lay typically 10% from the measured ones, and within 25% four times in five, though small ones can be far off."}, "notes": ["The gradients are for atoms at rest. Vzz is the tensor's principal value of largest size. A coupling is the size of eQVzz/h, for the isotope's tabulated quadrupole moment Q (Stone, IAEA, INDC(NDS)-0833, 2021). A site's number counts its element's sites in the structure's order."], "caution": "Some of these results are doubtful; see the notes after them.", "values": {"sites": {"Ag1": {"Vzz_1e21_V_per_m2": 3.09, "asymmetry": 0.98}, "Ag2": {"Vzz_1e21_V_per_m2": -2.82, "asymmetry": 0.96}, "Zn": {"Vzz_1e21_V_per_m2": 1.3, "asymmetry": 0.67, "Vzz_axis": "at 29° to its shortest bond (to Ag)", "isotope": "67Zn", "quadrupole_coupling_size_MHz": 3.83, "highest_NQR_line_MHz": 1.07}}}, "structure": {"cell": {"a": 9.481, "b": 13.327, "c": 5.066}, "sites": [["Ag", "8a", 0, 0, 0], ["Ag", "16b", 0.0461, 0.1015, 0.4892], ["Zn", "16b", 0.0261, 0.2026, 0.9495]], "relaxed_in": "r²SCAN", "starting_structure": "a calculated one from the Alexandria database"}, "ground_state": {"method": "r²SCAN", "program": "dft", "energy_above_hull_meV_per_atom": 22, "magnetic_order": "none"}, "notes_on_the_results": {"notes": ["At Zn, a coarser mesh of k-points changes the gradient by 7%.", "At Ag1 and Ag2, a coarser mesh of k-points may change the gradient by up to a quarter, or by 0.04 × 10²¹ V/m² where it is small.", "Where the asymmetry is near 1, Vzz's sign and axis say little."]}, "run_times": {"this_property": ["r²SCAN single point with electric field gradients, 2 runs (10 atoms): 28 s (1,280 k-points) and 56 s (2,916 k-points) on 16 vCPUs (AMD EPYC)."]}}